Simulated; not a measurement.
{"formula": "Zn2(O2)F4", "space_group": "Cm", "property": "relaxed structure and formation energy", "method": {"name": "r²SCAN+rVV10", "program": "dft", "known_error": "On layered crystals in our tests, it missed measured formation enthalpies by 0.08 eV per atom and volumes by 1.9% on average; but in 131 F-rich crystals, r²SCAN+rVV10, mostly without a U, made every volume smaller than the measured one, by 6% on average. Its competing phases and elements may have used any of our builds. Put on one zero, their energies agreed within 0.13 meV per atom in nine of ten, but about one magnetic run in fifty ended in another state."}, "notes": ["DFT took every step of the relaxation. No distortion of lower symmetry was looked for, except any that an order of spins or orbitals brings, so the crystal may be unstable against one.", "The hull is built from a list of measured and predicted phases of these elements, in the same method. Most of those were relaxed by a learned potential and then loosely by DFT, which in a few left the potential's cell as it was.", "A label such as Zn1 counts that element's sites, in the structure's order.", "The formation energy is relative to hcp Zn, O₂ molecules and F₂ molecules.", "Its gap is called direct or indirect in the zone of the magnetic cell, which is twice as large as the crystal's primitive cell and folds its bands.", "Where the moments lie on non-metals, the gap in r²SCAN+rVV10 can be far narrower than a hybrid functional's.", "r²SCAN+rVV10 can choose the wrong magnetic order, or give one to a crystal that really has none."], "caution": "Some of these results are doubtful; see the notes after them.", "structure": {"cell": {"a": 5.417, "b": 3.119, "c": 11.936, "beta": 90.59}, "sites": [["Zn", "2a", 0, 0, 0], ["Zn", "2a", 0.3263, 0, 0.6624], ["O", "2a", 0.015, 0, 0.2825], ["O", "2a", 0.9763, 0, 0.3813], ["F", "2a", 0.3315, 0, 0.9204], ["F", "2a", 0.6578, 0, 0.582], ["F", "2a", 0.6686, 0, 0.0804], ["F", "2a", 0.9948, 0, 0.742]], "relaxed_in": "r²SCAN+rVV10", "before_relaxation": {"source": "a calculated one from the Alexandria database", "space_group": "Cm", "cell": {"a": 5.551, "b": 3.201, "c": 12.924, "beta": 92.51}, "sites": [["Zn", "2a", 0, 0, 0], ["Zn", "2a", 0.3001, 0, 0.6561], ["O", "2a", 0.0235, 0, 0.2846], ["O", "2a", 0.9526, 0, 0.3736], ["F", "2a", 0.3257, 0, 0.9254], ["F", "2a", 0.6259, 0, 0.5812], ["F", "2a", 0.6743, 0, 0.075], ["F", "2a", 0.9743, 0, 0.7307]]}}, "values": {"formation_energy_eV_per_atom": -1.91, "energy_above_hull_meV_per_atom": 71, "cohesive_energy_eV_per_atom": 3.49, "band_gap_eV": 2.76, "gap_is_direct": false, "least_direct_gap_eV": 2.93, "density_g_per_cm3": 3.93, "volume_Å3_per_atom": 12.6, "magnetic_order": "antiferromagnetic", "kind_of_order_is_decided_in_this_method": true, "net_moment_μB_per_formula_unit": 0.0, "dimensions_of_bonding": 2, "is_polar": true, "nearest_neighbours_Å": {"O–O": 1.2, "Zn–F": 2.04}, "neighbours": {"Zn1 and Zn2": "6 F at 2.04 to 2.05 Å [ZnF₆ octahedron, angles 80 to 100°]", "O1 and O2": "1 O at 1.20 Å", "F1, F2, F3 and F4": "3 Zn at 2.04 to 2.05 Å"}, "shortest_distances_of_other_pairs_Å": {"Zn–Zn": 3.12}, "lowest_mixture_of_other_formulas": [{"formula": "ZnF2", "space_group": "P4_2/mnm", "share_of_atoms": 0.75, "formation_energy_eV_per_atom": -2.619, "structure_is_from": "the Materials Project"}, {"formula": "O2", "space_group": "C2/m", "share_of_atoms": 0.25, "formation_energy_eV_per_atom": -0.068, "structure_is_from": "the Materials Project"}], "energy_above_that_mixture_meV_per_atom": 71}, "notes_on_the_results": {"notes": ["Through its 6 F, each Zn shares edges with 6 Zn. That count leaves out O.", "The strongest bonds, judged by their lengths, form layers and separate O₂ groups, and the shortest contact between those is F–F at 2.79 Å. That joins two of one kind of part, and not parts of different kinds.", "Another structure of this formula, one from Alexandria in space group C2/m, lies 21 meV per atom above the crystal.", "In its magnetic order, a distortion strains the crystal by up to 0.4% and shifts atoms by up to 0.09 Å, which is averaged out in the structure that is given."]}, "run_times": {"relaxation_and_ground_state": ["The learned potential PET-MAD, first guess at the structure, which DFT may not use (8 atoms): 14 s on 4 vCPUs (AMD EPYC).", "r²SCAN+rVV10 single point, 25 runs: from 6 s (8 atoms, 60 k-points, light settings) to 16 s (8 atoms, 192 k-points, spin-polarised, light settings) on 4 vCPUs (AMD EPYC), summing to 4.3 min.", "r²SCAN+rVV10 single point, 10 runs (spin-polarised, light settings): from 6 s (16 atoms, 81 k-points) to 11 s (16 atoms, 96 k-points) on 16 vCPUs (AMD EPYC), summing to 78 s.", "r²SCAN+rVV10 relaxation, 10 runs (spin-polarised): from 7 s (8 atoms, 96 k-points, 2 steps) to 54 s (16 atoms, 192 k-points, 8 steps) on 16 vCPUs (AMD EPYC), summing to 3.5 min.", "r²SCAN+rVV10 relaxation (8 atoms, 48 k-points, spin-polarised, 8 steps): 12 s on 4 vCPUs (AMD EPYC).", "r²SCAN+rVV10 single point, 3 runs (8 atoms, spin-polarised, light settings): from 18 s (60 k-points) to 35 s (162 k-points) on 4 vCPUs (AMD EPYC), summing to 73 s.", "r²SCAN+rVV10 single point with band energies, 2 runs (16 atoms, 192 k-points, spin-polarised): 22 s (bands at 28 k-points) and 35 s (bands at 134 k-points) on 16 vCPUs (AMD EPYC).", "Together these used 1.9 vCPU-hours."]}}